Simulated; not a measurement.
{"formula": "Sc8Ge3SeS4", "space_group": "R-3m", "property": "orbital make-up of the electronic states", "method": {"name": "r²SCAN, with Löwdin's projections of the states", "program": "our DFT code", "known_error": "In our tests on 61 crystals, our DFT code and VASP agreed within 0.05 eV on a centre and 1 point on a share nine times in ten, but another choice of orbitals often changes a share by 10 to 60% of itself, and typically moves a centre by 0.1 eV, or by 0.3 for an early metal's d and 0.7 for a metal's p."}, "notes": ["Our DFT code projects the states on free atoms' orbitals, made orthogonal by Löwdin's method, and our own script averages over energy, so counts and shares are approximate.", "A shell's centre is the mean energy of the middle 80% of its filled states, over all its element's atoms, and its marks are the means around their 10% and 90% points. Its count includes its share of the bonds, so a formally empty shell has one too.", "Energies are from the Fermi level, and states are counted down to −17 eV. A shell may have gaps between its marks, so its centre is a mean and needn't be a level. Weight in a distant band can pull a mark far out, and the centre too.", "Densities of states are of both spins, and are converged to about 5%, except beside narrow peaks and in dips. Those at the Fermi level are averaged over about 0.1 eV, so beside a steep edge they take in its tail.", "The rest of the states lies in shells that aren't named, such as most elements' outer s, or in no orbital, as between the atoms. Most metals' empty p shells aren't projected on, so their neighbours' counts and shares take in part of that weight.", "The d shell of Sc is wide enough to take in part of the neighbours' states, so its weight in the filled states and at the Fermi level can be too high.", "These states are calculated without spin–orbit coupling, which would split Se 4p."], "structure": {"cell": {"a": 7.588, "c": 18.641}, "sites": [["Sc", "6c", 0, 0, 0.25], ["Sc", "18h", 0.1629, 0.8371, 0.0832], ["Ge", "9d", 0.5, 0, 0.5], ["Se", "3b", 0, 0, 0.5], ["S", "3a", 0, 0, 0], ["S", "9e", 0.5, 0, 0]], "relaxed_in": "r²SCAN", "starting_structure": "a calculated one from the Alexandria database"}, "values": {"filled_shells": {"Sc 3d": {"electrons_per_atom": 1.8, "centre_eV": -3.01, "lower_mark_eV": null, "upper_mark_eV": -0.6}, "Ge 4s": {"electrons_per_atom": 1.4, "centre_eV": -8.67, "lower_mark_eV": -9.3, "upper_mark_eV": -6.9}, "Ge 4p": {"electrons_per_atom": 3.4, "centre_eV": -2.1, "lower_mark_eV": -4.4, "upper_mark_eV": -1.0}, "Se 4p": {"electrons_per_atom": 4.7, "centre_eV": -4.85, "lower_mark_eV": -6.0, "upper_mark_eV": -3.6}, "S 3p": {"electrons_per_atom": 4.8, "centre_eV": -5.11, "lower_mark_eV": -6.2, "upper_mark_eV": -3.9}}, "states_at_the_fermi_level_per_eV_per_atom": 0.24, "mean_states_per_eV_per_atom_in_ranges_from_the_fermi_level": {"−1.5 to 0 eV": 0.27, "−0.3 to 0 eV": 0.23, "0 to 0.3 eV": 0.32, "0 to 1.5 eV": 0.62}, "shares_at_the_fermi_level_percent": {"Sc 3d": 80, "Ge 4p": 8, "S 3p": 4, "Se 4p": 1, "the rest": 6}, "states_at_the_fermi_level_per_eV_per_atom_of_its_element": {"Sc 3d": 0.38, "Ge 4s": 0.001, "Ge 4p": 0.1, "Se 4p": 0.048, "S 3p": 0.043}}, "ground_state": {"method": "r²SCAN", "program": "our DFT code", "energy_above_hull_meV_per_atom": 13, "magnetic_order": "none"}, "notes_on_the_results": {"notes": ["Part of Sc 3d lies far down, among the s bands, which pull its lower mark down to −8.1 eV, so that isn't given as a value.", "Within 1.5 eV of the Fermi level the density of states, per eV and atom and averaged over about 0.1 eV, is highest (1.23) at the upper end of that range. Within 1.5 eV of the Fermi level it is lowest (0.14) at −0.60 eV."]}, "run_times": {"this_property": ["Our DFT code, r²SCAN single point with density of states (16 atoms, 6×6×6 k-mesh, 11×11×11 k-mesh for the density of states): 41 s on 16 vCPUs (AMD EPYC)."]}}